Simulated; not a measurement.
{"formula": "CsCeNiS3", "space_group": "Cmcm", "property": "magnetic ground state among collinear orders", "method": {"name": "r²SCAN+rVV10", "program": "dft", "known_error": "On insulators without a U in our tests, it told rightly whether a magnet has a net moment or is an antiferromagnet in 124 of 135, missed measured ordered moments by 0.4 μB on average, and gave an order to 9 of 22 that really have none. Its competing phases and elements may have used any of our builds. Put on one zero, their energies agreed within 0.13 meV per atom in nine of ten, but about one magnetic run in fifty ended in another state."}, "notes": ["The moments are spins alone, and a site's is that within a sphere whose radius is about 0.4 of its atom's shortest bond.", "A label such as S2 counts that element's sites, in the structure's order.", "r²SCAN leaves the 4f electron of trivalent Ce at the Fermi level, which can make an insulator a metal. A partly filled 4f shell has several states in r²SCAN, and a calculation can end in one that is up to 0.1 eV per atom above the lowest.", "r²SCAN's large moments can open a gap in a chalcogenide or pnictide of Fe, Co or Ni that is really a metal, as FeSe is, though a real gap may also be over twice as wide."], "caution": "Some of these results are doubtful; see the notes after them.", "values": {"magnetic_order": "antiferromagnetic", "kind_of_order_is_decided_in_this_method": false, "net_moment_μB_per_formula_unit": 0.0, "site_moments_μB": {"Ni": [0.87, -0.87], "S2": [0.03, -0.03]}, "list_of_orders": [{"order": "spins opposed in none of the Ni–Ni pairs at 4.04 Å, none at 5.40 Å and all at 7.68 Å", "energy_meV_per_magnetic_atom": -0.1}, {"order": "parallel spins", "energy_meV_per_magnetic_atom": 0}, {"order": "the ground state's order (spins opposed in all of the Ni–Ni pairs at 4.04 Å, all at 5.40 Å and half at 7.68 Å)", "energy_meV_per_magnetic_atom": 0.1}, {"order": "spins opposed in all of the Ni–Ni pairs at 4.04 Å, half at 5.40 Å and half at 7.68 Å", "energy_meV_per_magnetic_atom": 3.6}]}, "structure": {"cell": {"a": 4.032, "b": 14.799, "c": 10.557}, "sites": [["Cs", "4c", 0, 0.2627, 0.25], ["Ce", "4a", 0, 0, 0], ["Ni", "4c", 0, 0.5365, 0.25], ["S", "4c", 0, 0.9582, 0.25], ["S", "8f", 0, 0.3838, 0.5654]], "relaxed_in": "r²SCAN+rVV10", "starting_structure": "a calculated one from the Alexandria database"}, "ground_state": {"method": "r²SCAN+rVV10", "program": "dft", "energy_above_hull_meV_per_atom": 18}, "notes_on_the_results": {"notes": ["The lowest orders lie so close that the rougher and the final runs rank them differently, so the kind of order isn't decided.", "By their coarse meshes of k-points, the list's energies can be several meV off.", "Spins are opposed in all of the Ni–Ni pairs at 4.03 Å and in all at 5.39 Å. The spins form alternating (112) layers, 3.1 Å apart.", "This is the lowest state found from 11 collinear starts. The list's distances and energies, per Ni, are from rougher runs with fewer k-points, on the structure relaxed from parallel spins. With the two compared states relaxed and with the full k-points, this state lies 1.3 meV per Ni below parallel spins. The order that is lowest in the list has no final run to set against this one, so the pattern of the opposed spins is in doubt. The list leaves out further states, from +4.7 up.", "Its Ce comes out tetravalent, with no moment, which is doubtful in a compound without N, O, F or Cl: in our tests Ce was trivalent in all 30 such compounds that had a gap and a measured structure, though most of their formulas ask for that. So the real crystal, if it exists, may have moments on Ce, and then a narrower gap or none, whatever the method's usual error."]}}